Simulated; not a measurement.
{"formula": "CaRh2Ga2B", "space_group": "P4/mmm", "property": "Bader charges", "method": {"name": "r²SCAN, with Bader's analysis of the density", "program": "our DFT code", "known_error": "In our tests on over 100 crystals, our DFT code's and VASP's mean charges of an element differed by 0.01 e in the median, and by about 0.3 e at most, in perchlorates, where our DFT code's match a calculation with all the electrons."}, "notes": ["A Bader charge is not an oxidation state: in a salt it's usually smaller, and in an alloy it also counts how the atoms share the space.", "Our own script averages the atoms' charges, and gives any maximum of the density on a bond between two like atoms of a non-metal or metalloid to those atoms.", "Electrons between the atoms, as in an electride, count as an atom's unless the density has a maximum there."], "structure": {"cell": {"a": 4.124, "c": 5.643}, "sites": [["Ca", "1a", 0, 0, 0], ["Rh", "2e", 0, 0.5, 0.5], ["Ga", "2h", 0.5, 0.5, 0.2228], ["B", "1b", 0, 0, 0.5]], "relaxed_in": "r²SCAN", "starting_structure": "a calculated one from the Alexandria database"}, "values": {"mean_charges_e": {"Ca": 1.41, "Rh": -0.64, "Ga": -0.01, "B": -0.11}, "mean_basin_volumes_Å3": {"Ca": 13.6, "Rh": 18.4, "Ga": 18.2, "B": 9.1}}, "ground_state": {"method": "r²SCAN", "program": "our DFT code", "energy_above_hull_meV_per_atom": 69, "magnetic_order": "none"}, "run_times": {"this_property": ["Our DFT code, r²SCAN single point with Bader charges (6 atoms, 864 k-points): 19 s on 4 vCPUs (AMD EPYC)."]}}